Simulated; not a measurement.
{"formula": "C10H11ClO4S", "space_group": "P2_1", "property": "electric field gradients and quadrupole couplings", "method": {"name": "r²SCAN+rVV10", "program": "dft", "known_error": "In our tests on 74 crystals, 83 quadrupole couplings of various elements lay typically 10% from the measured ones, and within 25% four times in five, though small ones can be far off."}, "notes": ["The gradients are for atoms at rest. Vzz is the tensor's principal value of largest size. A coupling is the size of eQVzz/h, for the isotope's tabulated quadrupole moment Q (Stone, IAEA, INDC(NDS)-0833, 2021). A site's number counts its element's sites in the structure's order.", "Our tests had no ²H. Where water or a CH₃, NH₃ or NH₄ group turns, a measured coupling is an average, and can be far smaller.", "The remaining notes are on the crystal's structure and ground state.", "In a crystal of molecules, the gap in r²SCAN+rVV10 was typically 35 to 45% narrower than by G₀W₀ in our tests."], "caution": "Some of these results are doubtful; see the notes after them.", "structure": {"cell": {"a": 10.671, "b": 4.976, "c": 10.831, "beta": 111.9}, "sites": [["C", "2a", -0.0056, 0, 0.294], ["C", "2a", 0.0212, 0.1786, 0.8909], ["C", "2a", 0.0538, 0.8821, 0.2117], ["C", "2a", 0.0644, 0.1847, 0.3908], ["C", "2a", 0.185, 0.9569, 0.2276], ["C", "2a", 0.196, 0.252, 0.4054], ["C", "2a", 0.2574, 0.1404, 0.3245], ["C", "2a", 0.3285, 0.9369, 0.8504], ["C", "2a", 0.437, 0.9012, 0.794], ["C", "2a", 0.4389, 0.1068, 0.6919], ["H", "2a", 0.0246, -0.0149, 0.8442], ["H", "2a", 0.0176, 0.2735, 0.4543], ["H", "2a", 0.0278, 0.6463, 0.0382], ["H", "2a", 0.1081, 0.4469, 0.718], ["H", "2a", 0.1254, 0.2408, 0.9458], ["H", "2a", 0.2311, 0.8719, 0.1625], ["H", "2a", 0.2296, 0.941, 0.7698], ["H", "2a", 0.345, 0.1282, 0.9038], ["H", "2a", 0.3594, 0.1948, 0.3366], ["H", "2a", 0.4347, 0.0006, 0.6021], ["H", "2a", 0.4668, 0.7205, 0.2686], ["O", "2a", 0.2033, 0.672, 0.5545], ["O", "2a", 0.3267, 0.2887, 0.6643], ["O", "2a", 0.4108, 0.5454, 0.5157], ["O", "2a", 0.4789, 0.2254, 0.1737], ["S", "2a", 0.2888, 0.4698, 0.5331], ["Cl", "2a", 0.3298, 0.6764, 0.9624]], "relaxed_in": "r²SCAN+rVV10", "starting_structure": "a measured one from the Crystallography Open Database"}, "values": {"sites": {"C1": {"Vzz_1e21_V_per_m2": 2.76, "asymmetry": 0.05}, "C2": {"Vzz_1e21_V_per_m2": 0.73, "asymmetry": 0.33}, "C3": {"Vzz_1e21_V_per_m2": 3.57, "asymmetry": 0.2}, "C4": {"Vzz_1e21_V_per_m2": 3.21, "asymmetry": 0.22}, "C5": {"Vzz_1e21_V_per_m2": 2.77, "asymmetry": 0.1}, "C6": {"Vzz_1e21_V_per_m2": -2.18, "asymmetry": 0.42}, "C7": {"Vzz_1e21_V_per_m2": 3.52, "asymmetry": 0.27}, "C8": {"Vzz_1e21_V_per_m2": 4.37, "asymmetry": 0.12}, "C9": {"Vzz_1e21_V_per_m2": 5.1, "asymmetry": 0.01}, "C10": {"Vzz_1e21_V_per_m2": 4.93, "asymmetry": 0.23}, "H1": {"Vzz_1e21_V_per_m2": 2.74, "asymmetry": 0.02, "isotope": "2H", "quadrupole_coupling_size_MHz": 0.19, "highest_NQR_line_MHz": 0.143}, "H2": {"Vzz_1e21_V_per_m2": 2.82, "asymmetry": 0.05, "isotope": "2H", "quadrupole_coupling_size_MHz": 0.195, "highest_NQR_line_MHz": 0.148}, "H3": {"Vzz_1e21_V_per_m2": 2.82, "asymmetry": 0.04, "isotope": "2H", "quadrupole_coupling_size_MHz": 0.195, "highest_NQR_line_MHz": 0.148}, "H4": {"Vzz_1e21_V_per_m2": 2.84, "asymmetry": 0.06, "isotope": "2H", "quadrupole_coupling_size_MHz": 0.196, "highest_NQR_line_MHz": 0.15}, "H5": {"Vzz_1e21_V_per_m2": 2.79, "asymmetry": 0.02, "isotope": "2H", "quadrupole_coupling_size_MHz": 0.193, "highest_NQR_line_MHz": 0.146}, "H6": {"Vzz_1e21_V_per_m2": 2.83, "asymmetry": 0.07, "isotope": "2H", "quadrupole_coupling_size_MHz": 0.195, "highest_NQR_line_MHz": 0.15}, "H7": {"Vzz_1e21_V_per_m2": 2.72, "asymmetry": 0.07, "isotope": "2H", "quadrupole_coupling_size_MHz": 0.188, "highest_NQR_line_MHz": 0.144}, "H8": {"Vzz_1e21_V_per_m2": 2.64, "asymmetry": 0.07, "isotope": "2H", "quadrupole_coupling_size_MHz": 0.183, "highest_NQR_line_MHz": 0.14}, "H9": {"Vzz_1e21_V_per_m2": 2.82, "asymmetry": 0.05, "isotope": "2H", "quadrupole_coupling_size_MHz": 0.195, "highest_NQR_line_MHz": 0.149}, "H10": {"Vzz_1e21_V_per_m2": 2.56, "asymmetry": 0.12, "isotope": "2H", "quadrupole_coupling_size_MHz": 0.177, "highest_NQR_line_MHz": 0.138}, "H11": {"Vzz_1e21_V_per_m2": 2.67, "asymmetry": 0.1, "isotope": "2H", "quadrupole_coupling_size_MHz": 0.185, "highest_NQR_line_MHz": 0.143}, "O1": {"Vzz_1e21_V_per_m2": 11.6, "asymmetry": 0.06, "isotope": "17O", "quadrupole_coupling_size_MHz": 7.16, "highest_NQR_line_MHz": 2.15}, "O2": {"Vzz_1e21_V_per_m2": 16.9, "asymmetry": 0.89, "isotope": "17O", "quadrupole_coupling_size_MHz": 10.4, "highest_NQR_line_MHz": 2.81}, "O3": {"Vzz_1e21_V_per_m2": 11.2, "asymmetry": 0.13, "isotope": "17O", "quadrupole_coupling_size_MHz": 6.92, "highest_NQR_line_MHz": 2.07}, "O4": {"Vzz_1e21_V_per_m2": -17.5, "asymmetry": 0.31, "isotope": "17O", "quadrupole_coupling_size_MHz": 10.9, "highest_NQR_line_MHz": 3.2}, "S": {"Vzz_1e21_V_per_m2": 7.99, "asymmetry": 0.13, "isotope": "33S", "quadrupole_coupling_size_MHz": 13.4, "highest_NQR_line_MHz": 6.72}, "Cl": {"Vzz_1e21_V_per_m2": 36.3, "asymmetry": 0.0, "Vzz_axis": "towards a neighbouring C", "isotope": "35Cl", "quadrupole_coupling_size_MHz": 71.6, "highest_NQR_line_MHz": 35.8}}}, "ground_state": {"method": "r²SCAN+rVV10", "program": "dft", "energy_above_hull_meV_per_atom": 247, "magnetic_order": "none"}, "notes_on_the_results": {"notes": ["Among the atoms of Cl, Vzz lies along 2 different directions.", "By Löwdin's projections, Cl's p orbital along the axis of Vzz holds 1.27 electrons, and the two across it 1.96 each on average. These counts move charge from anions to cations, so they compare only between sites with like neighbours, and to about 0.03 electron. In our tests such counts followed large changes of a gradient, but not always those of about 10%.", "Where the asymmetry is near 1, Vzz's sign and axis say little.", "The remaining notes are on the crystal's structure and ground state.", "Its volume ends 6% smaller than in the measured structure from which it began. The calculation leaves out thermal and zero-point expansion."]}, "run_times": {"this_property": ["r²SCAN+rVV10 single point with electric field gradients (54 atoms, 72 k-points): 38 s on 16 vCPUs (AMD EPYC).", "r²SCAN+rVV10 single point (54 atoms, 72 k-points): 46 s on 16 vCPUs (AMD EPYC).", "Together these used 22 vCPU-minutes."]}}